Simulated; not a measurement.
{"material": "Si₀.₉₀₆₂₅Ge₀.₀₃₁₂₅Sn₀.₀₆₂₅/Si₀.₂₈₁₂₅Ge₀.₇₁₈₇₅ on Si(001)", "family": "junctions of silicon, germanium and tin", "design": {"substrate": "Si", "face": "001", "first": "Si0.90625Ge0.03125Sn0.0625", "second": "Si0.28125Ge0.71875"}, "junction": "Si₀.₉₀₆₂₅Ge₀.₀₃₁₂₅Sn₀.₀₆₂₅/Si₀.₂₈₁₂₅Ge₀.₇₁₈₇₅ on Si(001)", "substrate": "Si", "face": "001", "method": "VASP. Each layer is strained to the substrate's lattice and relaxed in r²SCAN+rVV10. Its band edges are HSE06's, plus the shift that spin–orbit coupling gives the valence edge in r²SCAN. A superlattice of the two, relaxed in r²SCAN, lines them up. An alloy's conduction edge is the centre of its lowest unfolded valley. Its valence edge comes from the centre of its cell's three top levels, split again by the standard three-band formula, with its parents' calculated splitting under this strain and the cell's own strength of spin–orbit coupling.", "check_against_measurements": {"summary": "Against 19 measured junctions on (001), the barrier for holes missed by 0.10 eV on average, which passed narrowly. Most were measured by only one laboratory each, 17 have pure silicon as one side, and only three differ in tin, by up to 10%. The four barriers for electrons all join silicon to alloys with at most 35% germanium, so those in germanium-rich or tin alloys are unchecked, as are junctions of germanium with its tin alloys, the (110) face and the gaps.", "properties": {"barrier for holes": {"bar": "met", "least_change_taken_as_resolved": "0.2 eV"}, "barrier for electrons": {"bar": "missed, with only four measured junctions against the six needed, though those were 0.05 eV off on average", "least_change_taken_as_resolved": "0.2 eV"}}}, "limits": "The atoms are at rest and the interfaces abrupt. Each layer is taken as coherent and uniform, whether or not it could be grown so. This method's gaps are mostly too small, by up to about 0.3 eV in cubic III–V compounds, 0.5 in cubic II–VI ones and 0.9 in ZnO, so it can close a narrow gap that is really open. Against the centre of the top levels in cells of 256 atoms, in r²SCAN without spin–orbit coupling, an alloy's valence edge was mostly within 0.04 eV, but up to 0.12 too low in alloys of very unlike anions, whose highest, partly localised level lay up to 0.18 above it. The small cell also mixes the valleys, so the conduction edge can lie 0.3 eV above the cell's lowest level, and is then uncertain by about 0.1.", "definition": "A barrier is the step in energy that a carrier meets in passing from the first layer into the second, as the mean of the superlattice's two interfaces. For electrons it is the second layer's conduction edge less the first's, and for holes the first layer's valence edge less the second's.", "barriers_eV": {"HSE06": {"electrons": 0.275, "holes": -0.443}, "HSE06 with spin–orbit coupling": {"electrons": 0.275, "holes": -0.474}}, "alignment_as_calculated": "of type II, with electrons in the first layer and holes in the second, whose edges lie 0.35 eV apart", "first_layer": {"material": "Si0.90625Ge0.03125Sn0.0625", "cell": "one special quasirandom structure of 32 atoms", "unstrained_a_by_Vegards_law_A": 5.507, "mean_strain_in_plane_percent": -1.36, "strain_along_growth_axis_percent": 0.96, "mean_tensile_stress_in_plane_GPa": -2.4, "mean_bond_lengths_A": {"Si–Ge": 2.386, "Si–Si": 2.349, "Si–Sn": 2.513}, "band_gap_eV": {"HSE06": 0.874, "HSE06 with spin–orbit coupling": 0.829}, "HSE06_valleys_above_conduction_edge_eV": {"Δ": [0.0, 0.0, 0.17], "X": [0.13, 0.11, 0.24], "L": [1.03, 1.01, 1.01, 1.03], "Γ": [2.07]}, "splitting_of_top_two_valence_bands_from_its_parents_under_this_strain_eV": 0.066, "small_cells_own_highest_level_above_the_valence_edge_eV": 0.022, "structure_before_relaxing": {"cell_A": [[7.682, 0.0, 0.0], [0.0, 7.682, 0.0], [0.0, 0.0, 11.157]], "symbols": ["Si", "Si", "Si", "Si", "Si", "Si", "Si", "Si", "Si", "Si", "Si", "Si", "Si", "Si", "Si", "Ge", "Si", "Si", "Si", "Si", "Sn", "Si", "Sn", "Si", "Si", "Si", "Si", "Si", "Si", "Si", "Si", "Si"], "positions_A": [[0.0, 0.0, 0.697], [1.92, 0.0, 2.092], [1.92, 1.92, 3.487], [0.0, 1.92, 4.881], [0.0, 0.0, 6.276], [1.92, 0.0, 7.67], [1.92, 1.92, 9.065], [0.0, 1.92, 10.46], [0.0, 3.841, 0.697], [1.92, 3.841, 2.092], [1.92, 5.762, 3.487], [0.0, 5.762, 4.881], [0.0, 3.841, 6.276], [1.92, 3.841, 7.67], [1.92, 5.762, 9.065], [0.0, 5.762, 10.46], [3.841, 0.0, 0.697], [5.762, 0.0, 2.092], [5.762, 1.92, 3.487], [3.841, 1.92, 4.881], [3.841, 0.0, 6.276], [5.762, 0.0, 7.67], [5.762, 1.92, 9.065], [3.841, 1.92, 10.46], [3.841, 3.841, 0.697], [5.762, 3.841, 2.092], [5.762, 5.762, 3.487], [3.841, 5.762, 4.881], [3.841, 3.841, 6.276], [5.762, 3.841, 7.67], [5.762, 5.762, 9.065], [3.841, 5.762, 10.46]]}, "structure_after_relaxing": {"cell_A": [[7.682, 0.0, 0.0], [0.0, 7.682, 0.0], [0.0, 0.0, 11.119]], "symbols": ["Si", "Si", "Si", "Si", "Si", "Si", "Si", "Si", "Si", "Si", "Si", "Si", "Si", "Si", "Si", "Ge", "Si", "Si", "Si", "Si", "Sn", "Si", "Sn", "Si", "Si", "Si", "Si", "Si", "Si", "Si", "Si", "Si"], "positions_A": [[0.017, -0.001, 0.744], [1.924, -0.016, 2.115], [1.905, 1.939, 3.452], [0.002, 1.922, 4.867], [0.031, -0.019, 6.232], [1.811, 0.008, 7.75], [1.899, 1.945, 9.074], [0.11, 1.934, 10.555], [0.017, 3.835, 0.745], [1.905, 3.857, 2.09], [1.903, 5.745, 3.446], [0.024, 5.76, 4.84], [0.019, 3.86, 6.225], [1.919, 3.843, 7.64], [1.924, 5.744, 9.044], [-0.001, 5.737, 10.449], [3.822, -0.02, 0.721], [5.757, 0.004, 2.09], [5.779, 1.939, 3.453], [3.841, 2.036, 4.764], [3.819, -0.01, 6.226], [5.881, -0.117, 7.639], [5.776, 1.943, 9.059], [3.726, 1.92, 10.525], [3.822, 3.86, 0.721], [5.776, 3.838, 2.066], [5.784, 5.745, 3.446], [3.826, 5.652, 4.736], [3.816, 3.86, 6.212], [5.755, 3.949, 7.528], [5.757, 5.733, 9.035], [3.839, 5.76, 10.42]]}}, "second_layer": {"material": "Si0.28125Ge0.71875", "cell": "one special quasirandom structure of 32 atoms", "unstrained_a_by_Vegards_law_A": 5.589, "mean_strain_in_plane_percent": -2.81, "strain_along_growth_axis_percent": 1.82, "mean_tensile_stress_in_plane_GPa": -4.6, "mean_bond_lengths_A": {"Ge–Ge": 2.412, "Si–Ge": 2.372, "Si–Si": 2.338}, "band_gap_eV": {"HSE06": 0.706, "HSE06 with spin–orbit coupling": 0.63}, "HSE06_valleys_above_conduction_edge_eV": {"Δ": [0.0, 0.0, 0.41], "X": [0.17, 0.14, 0.51], "L": [0.4, 0.41, 0.38, 0.4], "Γ": [1.32]}, "splitting_of_top_two_valence_bands_from_its_parents_under_this_strain_eV": 0.122, "small_cells_own_highest_level_above_the_valence_edge_eV": -0.002, "structure_before_relaxing": {"cell_A": [[7.682, 0.0, 0.0], [0.0, 7.682, 0.0], [0.0, 0.0, 11.481]], "symbols": ["Si", "Si", "Si", "Ge", "Ge", "Si", "Ge", "Ge", "Ge", "Ge", "Ge", "Si", "Ge", "Ge", "Ge", "Si", "Ge", "Si", "Ge", "Ge", "Ge", "Ge", "Ge", "Ge", "Si", "Ge", "Ge", "Ge", "Ge", "Ge", "Ge", "Si"], "positions_A": [[0.0, 0.0, 0.718], [1.92, 0.0, 2.153], [1.92, 1.92, 3.588], [0.0, 1.92, 5.023], [0.0, 0.0, 6.458], [1.92, 0.0, 7.893], [1.92, 1.92, 9.329], [0.0, 1.92, 10.764], [0.0, 3.841, 0.718], [1.92, 3.841, 2.153], [1.92, 5.762, 3.588], [0.0, 5.762, 5.023], [0.0, 3.841, 6.458], [1.92, 3.841, 7.893], [1.92, 5.762, 9.329], [0.0, 5.762, 10.764], [3.841, 0.0, 0.718], [5.762, 0.0, 2.153], [5.762, 1.92, 3.588], [3.841, 1.92, 5.023], [3.841, 0.0, 6.458], [5.762, 0.0, 7.893], [5.762, 1.92, 9.329], [3.841, 1.92, 10.764], [3.841, 3.841, 0.718], [5.762, 3.841, 2.153], [5.762, 5.762, 3.588], [3.841, 5.762, 5.023], [3.841, 3.841, 6.458], [5.762, 3.841, 7.893], [5.762, 5.762, 9.329], [3.841, 5.762, 10.764]]}, "structure_after_relaxing": {"cell_A": [[7.682, 0.0, 0.0], [0.0, 7.682, 0.0], [0.0, 0.0, 11.381]], "symbols": ["Si", "Si", "Si", "Ge", "Ge", "Si", "Ge", "Ge", "Ge", "Ge", "Ge", "Si", "Ge", "Ge", "Ge", "Si", "Ge", "Si", "Ge", "Ge", "Ge", "Ge", "Ge", "Ge", "Si", "Ge", "Ge", "Ge", "Ge", "Ge", "Ge", "Si"], "positions_A": [[0.006, -0.025, 0.741], [1.894, 0.012, 2.13], [1.919, 1.895, 3.512], [0.029, 1.912, 4.943], [0.029, -0.026, 6.401], [1.918, -0.013, 7.836], [1.916, 1.889, 9.237], [0.005, 1.88, 10.7], [0.009, 3.863, 0.689], [1.943, 3.827, 2.13], [1.894, 5.788, 3.547], [0.004, 5.77, 4.968], [0.004, 3.867, 6.366], [1.911, 3.853, 7.837], [1.92, 5.793, 9.287], [0.009, 5.797, 10.702], [3.837, -0.027, 0.746], [5.789, -0.012, 2.106], [5.762, 1.891, 3.513], [3.811, 1.905, 4.942], [3.81, 0.001, 6.424], [5.762, -0.009, 7.831], [5.766, 1.917, 9.26], [3.836, 1.935, 10.699], [3.831, 3.869, 0.696], [5.739, 3.854, 2.104], [5.789, 5.793, 3.551], [3.838, 5.776, 4.968], [3.838, 3.839, 6.391], [5.771, 3.851, 7.832], [5.762, 5.767, 9.312], [3.831, 5.751, 10.702]]}}, "superlattice_before_relaxing": {"cell_A": [[7.682, 0.0, 0.0], [0.0, 7.682, 0.0], [0.0, 0.0, 33.751]], "symbols": ["Si", "Si", "Si", "Si", "Si", "Si", "Si", "Si", "Si", "Si", "Si", "Si", "Si", "Si", "Si", "Ge", "Si", "Si", "Si", "Si", "Sn", "Si", "Sn", "Si", "Si", "Si", "Si", "Si", "Si", "Si", "Si", "Si", "Si", "Si", "Si", "Si", "Si", "Si", "Si", "Si", "Si", "Si", "Si", "Si", "Si", "Si", "Si", "Si", "Si", "Si", "Si", "Ge", "Ge", "Si", "Ge", "Ge", "Ge", "Ge", "Ge", "Si", "Ge", "Ge", "Ge", "Si", "Ge", "Si", "Ge", "Ge", "Ge", "Ge", "Ge", "Ge", "Si", "Ge", "Ge", "Ge", "Ge", "Ge", "Ge", "Si", "Si", "Si", "Si", "Ge", "Ge", "Ge", "Ge", "Si", "Ge", "Si", "Ge", "Ge", "Si", "Ge", "Ge", "Ge"], "positions_A": [[0.017, 7.681, 0.744], [1.924, 7.666, 2.115], [1.905, 1.939, 3.452], [0.002, 1.922, 4.867], [0.031, 7.663, 6.232], [1.811, 0.008, 7.75], [1.899, 1.945, 9.074], [0.11, 1.934, 10.555], [0.017, 3.835, 0.745], [1.905, 3.857, 2.09], [1.903, 5.745, 3.446], [0.024, 5.76, 4.84], [0.019, 3.86, 6.225], [1.919, 3.843, 7.64], [1.924, 5.744, 9.044], [7.681, 5.737, 10.449], [3.822, 7.662, 0.721], [5.757, 0.004, 2.09], [5.779, 1.939, 3.453], [3.841, 2.036, 4.764], [3.819, 7.672, 6.226], [5.881, 7.565, 7.639], [5.776, 1.943, 9.059], [3.726, 1.92, 10.525], [3.822, 3.86, 0.721], [5.776, 3.838, 2.066], [5.784, 5.745, 3.446], [3.826, 5.652, 4.736], [3.816, 3.86, 6.212], [5.755, 3.949, 7.528], [5.757, 5.733, 9.035], [3.839, 5.76, 10.42], [0.017, 7.681, 11.864], [1.924, 7.666, 13.234], [1.905, 1.939, 14.571], [0.002, 1.922, 15.986], [0.017, 3.835, 11.864], [1.905, 3.857, 13.209], [1.903, 5.745, 14.565], [0.024, 5.76, 15.96], [3.822, 7.662, 11.84], [5.757, 0.004, 13.209], [5.779, 1.939, 14.572], [3.841, 2.036, 15.883], [3.822, 3.86, 11.84], [5.776, 3.838, 13.185], [5.784, 5.745, 14.565], [3.826, 5.652, 15.855], [0.006, 7.657, 17.419], [1.894, 0.012, 18.809], [1.919, 1.895, 20.191], [0.029, 1.912, 21.622], [0.029, 7.656, 23.08], [1.918, 7.669, 24.515], [1.916, 1.889, 25.916], [0.005, 1.88, 27.379], [0.009, 3.863, 17.368], [1.943, 3.827, 18.809], [1.894, 5.788, 20.226], [0.004, 5.77, 21.647], [0.004, 3.867, 23.045], [1.911, 3.853, 24.516], [1.92, 5.793, 25.966], [0.009, 5.797, 27.381], [3.837, 7.655, 17.425], [5.789, 7.67, 18.785], [5.762, 1.891, 20.192], [3.811, 1.905, 21.621], [3.81, 0.001, 23.103], [5.762, 7.673, 24.51], [5.766, 1.917, 25.939], [3.836, 1.935, 27.378], [3.831, 3.869, 17.374], [5.739, 3.854, 18.783], [5.789, 5.793, 20.229], [3.838, 5.776, 21.647], [3.838, 3.839, 23.07], [5.771, 3.851, 24.511], [5.762, 5.767, 25.991], [3.831, 5.751, 27.381], [0.006, 7.657, 28.801], [1.894, 0.012, 30.19], [1.919, 1.895, 31.572], [0.029, 1.912, 33.003], [0.009, 3.863, 28.749], [1.943, 3.827, 30.19], [1.894, 5.788, 31.607], [0.004, 5.77, 33.028], [3.837, 7.655, 28.806], [5.789, 7.67, 30.167], [5.762, 1.891, 31.573], [3.811, 1.905, 33.003], [3.831, 3.869, 28.756], [5.739, 3.854, 30.164], [5.789, 5.793, 31.611], [3.838, 5.776, 33.028]]}, "superlattice_after_relaxing": {"cell_A": [[7.682, 0.0, 0.0], [0.0, 7.682, 0.0], [0.0, 0.0, 33.751]], "symbols": ["Si", "Si", "Si", "Si", "Si", "Si", "Si", "Si", "Si", "Si", "Si", "Si", "Si", "Si", "Si", "Ge", "Si", "Si", "Si", "Si", "Sn", "Si", "Sn", "Si", "Si", "Si", "Si", "Si", "Si", "Si", "Si", "Si", "Si", "Si", "Si", "Si", "Si", "Si", "Si", "Si", "Si", "Si", "Si", "Si", "Si", "Si", "Si", "Si", "Si", "Si", "Si", "Ge", "Ge", "Si", "Ge", "Ge", "Ge", "Ge", "Ge", "Si", "Ge", "Ge", "Ge", "Si", "Ge", "Si", "Ge", "Ge", "Ge", "Ge", "Ge", "Ge", "Si", "Ge", "Ge", "Ge", "Ge", "Ge", "Ge", "Si", "Si", "Si", "Si", "Ge", "Ge", "Ge", "Ge", "Si", "Ge", "Si", "Ge", "Ge", "Si", "Ge", "Ge", "Ge"], "positions_A": [[-0.002, 7.672, 0.715], [1.911, 7.695, 2.091], [1.888, 1.948, 3.447], [0.004, 1.926, 4.88], [0.035, 7.658, 6.233], [1.811, 0.008, 7.758], [1.893, 1.951, 9.083], [0.111, 1.949, 10.583], [-0.001, 3.853, 0.649], [1.885, 3.83, 2.033], [1.896, 5.738, 3.393], [0.035, 5.757, 4.827], [0.022, 3.866, 6.226], [1.919, 3.843, 7.64], [1.921, 5.739, 9.048], [7.682, 5.722, 10.468], [3.844, 7.697, 0.758], [5.773, 0.008, 2.108], [5.797, 1.948, 3.455], [3.84, 2.043, 4.746], [3.816, 7.673, 6.215], [5.881, 7.563, 7.64], [5.78, 1.948, 9.067], [3.722, 1.926, 10.53], [3.844, 3.827, 0.724], [5.799, 3.837, 2.049], [5.789, 5.739, 3.444], [3.813, 5.65, 4.713], [3.812, 3.863, 6.202], [5.753, 3.951, 7.522], [5.759, 5.727, 9.039], [3.837, 5.754, 10.417], [0.02, 7.676, 11.869], [1.933, 7.653, 13.234], [1.935, 1.908, 14.584], [-0.003, 1.884, 15.925], [0.021, 3.839, 11.929], [1.935, 3.868, 13.271], [1.927, 5.773, 14.633], [-0.008, 5.798, 15.958], [3.818, 7.656, 11.826], [5.746, -0.0, 13.191], [5.746, 1.908, 14.577], [3.843, 1.929, 15.961], [3.818, 3.865, 11.852], [5.746, 3.84, 13.227], [5.754, 5.774, 14.584], [3.849, 5.753, 15.973], [-0.0, 7.694, 17.353], [1.889, 0.023, 18.758], [1.917, 1.896, 20.159], [0.034, 1.912, 21.606], [0.032, 7.65, 23.063], [1.919, 7.665, 24.507], [1.915, 1.888, 25.913], [0.007, 1.879, 27.392], [-0.004, 3.83, 17.302], [1.939, 3.816, 18.75], [1.89, 5.786, 20.17], [0.007, 5.77, 21.612], [0.006, 3.872, 23.027], [1.912, 3.856, 24.507], [1.92, 5.793, 25.968], [0.012, 5.797, 27.394], [3.842, 7.684, 17.379], [5.794, 7.685, 18.745], [5.764, 1.888, 20.178], [3.807, 1.902, 21.602], [3.808, -0.006, 23.085], [5.762, 7.67, 24.502], [5.767, 1.917, 25.94], [3.834, 1.935, 27.386], [3.844, 3.839, 17.325], [5.743, 3.839, 18.75], [5.794, 5.795, 20.182], [3.837, 5.776, 21.606], [3.837, 3.843, 23.05], [5.772, 3.853, 24.501], [5.763, 5.765, 25.996], [3.83, 5.749, 27.389], [0.007, 7.655, 28.824], [1.9, 0.011, 30.219], [1.927, 1.889, 31.611], [0.02, 1.905, 33.029], [0.015, 3.865, 28.773], [1.947, 3.83, 30.231], [1.902, 5.796, 31.658], [-0.002, 5.778, 33.076], [3.836, 7.652, 28.82], [5.784, 7.665, 30.19], [5.756, 1.891, 31.592], [3.822, 1.905, 33.055], [3.827, 3.87, 28.774], [5.736, 3.859, 30.186], [5.782, 5.793, 31.648], [3.845, 5.777, 33.107]]}, "run_times": ["r²SCAN+rVV10 relaxation of a strained layer in VASP, 2 runs (32 atoms): 928 to 1,922 s each on 16 vCPUs (AMD EPYC).", "r²SCAN and HSE06 levels of a strained layer in VASP, 2 runs (32 atoms): 698 to 4,224 s each on 16 vCPUs (AMD EPYC).", "r²SCAN levels of a strained layer, without and with spin–orbit coupling, in VASP, 2 runs (32 atoms): 321 to 756 s each on 16 vCPUs (AMD EPYC, Intel Xeon).", "r²SCAN relaxation of the superlattice in VASP (96 atoms): 3,512 s on 60 vCPUs (AMD EPYC)."]}